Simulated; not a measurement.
{"formula": "FeIrO4", "space_group": "P2/c", "property": "band gap", "method": {"name": "HSE06, without phonons or spin–orbit coupling", "program": "dft", "known_error": "In our tests HSE06 and r²SCAN disagreed on which magnets are half-metals, as on Co₂MnSi and Co₂FeSi, and we have no test of one spin's gap against measurement."}, "notes": ["HSE06 exaggerates a metal's splitting of the spins, and can make a half-metal of one that really has no such gap, or no moments.", "The calculation keeps the crystal's symmetry, so it could miss a gap that needs orbitals or charges to order, or atoms to pair.", "Spin–orbit coupling, which is left out, can open a gap in a partly filled 4d or 5d shell.", "An atomic sphere holds only a third to three quarters of a 4d or 5d ion's spin.", "The remaining notes are on the crystal's structure and ground state.", "The magnetic orders were compared without spin–orbit coupling, which is strong on Ir, and can change which is lowest.", "r²SCAN+U can choose the wrong magnetic order, or give one to a crystal that really has none."], "caution": "The crystal's structure or ground state is in some doubt; see the notes after the results.", "values": {"band_gap_eV": 0.0, "gap_of_one_spin_eV": 1.99, "sizes_of_the_largest_moments_within_atomic_spheres_μB": {"Fe": 3.96, "Ir": 0.75}}, "structure": {"cell": {"a": 4.417, "b": 5.582, "c": 5.087, "beta": 91.49}, "sites": [["Fe", "2e", 0, 0.1484, 0.25], ["Ir", "2f", 0.5, 0.6513, 0.25], ["O", "4g", 0.2361, 0.1185, 0.5851], ["O", "4g", 0.2702, 0.388, 0.0751]], "relaxed_in": "r²SCAN+U (U = 2.5 eV on Fe)", "starting_structure": "a calculated one from the Open Quantum Materials Database"}, "ground_state": {"method": "r²SCAN+U", "program": "dft", "energy_above_hull_meV_per_atom": 56, "band_gap_eV": 0.0, "band_gap_with_spin_orbit_eV": 0.0, "magnetic_order": "ferrimagnetic"}, "notes_on_the_results": {"notes": ["It is a half-metal in HSE06: the minority spin has a gap of 1.99 eV, with the Fermi level about 0.4 eV above the gap's lower edge.", "In r²SCAN+U it isn't a half-metal.", "The remaining notes are on the crystal's structure and ground state.", "Another structure of this formula, one from Alexandria in space group I4_1md, lies 48 meV per atom below the crystal.", "The crystal comes out as a metal with its U, which suits insulators: a U favours moments, and an order of charges or orbitals that would open a gap can be missed."]}, "run_times": {"this_property": ["HSE06 single point with band energies, 2 runs (12 atoms, 108 k-points, bands at 13 k-points, spin-polarised): 65 to 77 s each on 16 vCPUs (Intel Xeon).", "PBEsol+U single point, 5 runs (12 atoms, 24 k-points, spin-polarised): 6 to 10 s each on 4 vCPUs (Intel Xeon), summing to 41 s.", "PBEsol+U search for the lowest filling of the orbitals (12 atoms, 24 k-points, spin-polarised, light settings): 62 s on 4 vCPUs (Intel Xeon).", "Together these used 45 vCPU-minutes."]}}